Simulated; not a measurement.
{"formula": "C22H12N4", "space_group": "P-1", "property": "relaxed structure and formation energy", "method": {"name": "r²SCAN+rVV10", "program": "dft", "known_error": "On molecular and organic crystals with hydrogen in our tests, none with a Hubbard U, it put 14 formation energies 0.1 eV per atom below their measured enthalpies, and made volumes 5% too small, on average. Its competing phases and elements may have used any of our builds. Put on one zero, their energies agreed within 0.13 meV per atom in nine of ten, but about one magnetic run in fifty ended in another state."}, "notes": ["The hull is built from a list of measured and predicted phases of these elements, in the same method. Most of those were relaxed by a learned potential and then loosely by DFT, which in a few left the potential's cell as it was.", "The formation energy leaves out zero-point energy, which matters with so much hydrogen.", "The cohesive energy is relative to free atoms, and not to free molecules.", "An organic compound can lie far above the hull and still keep, since its bonds change only over high barriers.", "The groups are judged by their atoms' distances, and leave out bonds to metals.", "A label such as C1 counts that element's sites, in the structure's order.", "The formation energy is relative to graphite, H₂ molecules and N₂ molecules.", "Our list of phases has no other structure of this formula, so none was compared."], "caution": "Some of these results are doubtful; see the notes after them.", "values": {"formation_energy_eV_per_atom": 0.165, "energy_above_hull_meV_per_atom": 319, "cohesive_energy_eV_per_atom": 5.54, "band_gap_eV": 0.57, "gap_is_direct": false, "least_direct_gap_eV": 0.59, "density_g_per_cm3": 1.41, "volume_Å3_per_atom": 10.33, "magnetic_order": "none", "covalent_groups_of_non_metals_per_formula_unit": {"C10H8": 1, "C12H4N4": 1}, "dimensions_of_bonding": 0, "is_polar": false, "nearest_neighbours_Å": {"C–H": 1.08, "C–N": 1.16, "C–C": 1.35}, "neighbours": {"C1, C7 and C10": "3 C at 1.39 to 1.44 Å", "C2, C3, C4, C5, C9 and C11": "1 H at 1.08 Å and 2 C at 1.35 to 1.44 Å (C–C–C 120 to 121°)", "C6 and C8": "1 N at 1.16 Å and 1 C at 1.41 to 1.42 Å (N–C–C 178°)", "H1, H2, H3, H4, H5 and H6": "1 C at 1.08 Å", "N1 and N2": "1 C at 1.16 Å"}, "lowest_mixture_of_other_formulas": [{"formula": "C", "share_of_atoms": 0.579}, {"formula": "NH3", "space_group": "P2_13", "share_of_atoms": 0.421, "formation_energy_eV_per_atom": -0.365, "structure_is_from": "the Materials Project"}], "energy_above_that_mixture_meV_per_atom": 319}, "measured": ["Measured at 100 K: a = 7.493 Å, b = 7.800 Å, c = 8.103 Å, α = 84.30°, β = 81.12° and γ = 61.34° (Dobrowolski et al., CrystEngComm, 2014; COD 7213765). The relaxed volume is 4.4% smaller. In the measured cell, the relaxed fractional coordinates put every atom but H within 0.10 Å of its measured place, and every H within 0.20 Å. A measured place of H is often rough, above all where it was found with X-rays, which hardly see H and put it too near the atom that it is bonded to.", "Measured: volume 10.80 Å³/atom (100 K, diffraction)."], "structure": {"cell": {"a": 7.247, "b": 7.76, "c": 8.064, "alpha": 84.72, "beta": 79.99, "gamma": 61.5}, "sites": [["C", "2i", 0.0041, 0.446, 0.4311], ["C", "2i", 0.0379, 0.715, 0.5348], ["C", "2i", 0.0518, 0.5041, 0.2647], ["C", "2i", 0.085, 0.7674, 0.372], ["C", "2i", 0.0907, 0.6618, 0.2362], ["C", "2i", 0.3049, 0.9452, 0.9512], ["C", "2i", 0.386, 0.8386, 0.7994], ["C", "2i", 0.3908, 0.6535, 0.8077], ["C", "2i", 0.4392, 0.1051, 0.6504], ["C", "2i", 0.4461, 0.9171, 0.6507], ["C", "2i", 0.4893, 0.1855, 0.505], ["H", "2i", 0.0312, 0.7954, 0.6406], ["H", "2i", 0.0577, 0.4215, 0.1607], ["H", "2i", 0.1208, 0.8886, 0.3461], ["H", "2i", 0.1281, 0.7045, 0.1084], ["H", "2i", 0.3935, 0.1835, 0.7671], ["H", "2i", 0.4832, 0.3277, 0.5062], ["N", "2i", 0.2327, 0.0353, 0.0741], ["N", "2i", 0.3911, 0.5035, 0.8181]], "relaxed_in": "r²SCAN+rVV10", "before_relaxation": {"source": "a measured one from the Crystallography Open Database", "space_group": "P-1", "cell": {"a": 7.493, "b": 7.8, "c": 8.103, "alpha": 84.3, "beta": 81.12, "gamma": 61.34}, "sites": [["C", "2i", 0.0056, 0.4435, 0.4338], ["C", "2i", 0.0362, 0.7158, 0.5268], ["C", "2i", 0.0578, 0.4937, 0.2672], ["C", "2i", 0.0869, 0.7599, 0.3655], ["C", "2i", 0.0972, 0.6481, 0.2343], ["C", "2i", 0.3054, 0.9476, 0.9467], ["C", "2i", 0.3843, 0.8422, 0.7947], ["C", "2i", 0.3906, 0.6547, 0.8035], ["C", "2i", 0.4359, 0.1077, 0.6469], ["C", "2i", 0.4435, 0.9189, 0.6497], ["C", "2i", 0.4885, 0.1851, 0.5043], ["H", "2i", 0.029, 0.792, 0.6187], ["H", "2i", 0.0626, 0.4172, 0.179], ["H", "2i", 0.12, 0.867, 0.3374], ["H", "2i", 0.135, 0.6793, 0.1165], ["H", "2i", 0.3903, 0.1772, 0.748], ["H", "2i", 0.4812, 0.3139, 0.5032], ["N", "2i", 0.2378, 0.0332, 0.068], ["N", "2i", 0.3931, 0.5059, 0.8133]]}}, "notes_on_the_results": {"notes": ["DFT reaches this structure both by itself and after a learned potential has taken the relaxation's first steps. No distortion of lower symmetry was looked for, except any that an order of spins or orbitals brings, so the crystal may be unstable against one.", "With a gap as narrow as this crystal's, r²SCAN+rVV10 can put the wrong valley lowest, as it does in Ge.", "The strongest bonds, judged by their lengths, form separate C₁₂H₄N₄ and C₁₀H₈ groups, and the shortest contact between those is H–H at 2.16 Å. That joins two of one kind of part, and not parts of different kinds. Between atoms other than H it is C–C at 3.24 Å.", "No moments survive from a start with parallel spins.", "The band gap is indirect, from the zone-boundary point k = (0.5, 0, 0) to the zone-boundary point k = (0.5, 0.5, 0). The least direct gap lies at the zone-boundary point k = (0.5, 0, 0). Here k is in the reciprocal axes of the conventional cell.", "In our tests on crystals of molecules, so narrow a gap in r²SCAN+rVV10 was typically 25 to 40% narrower than HSE06's, which may itself be too narrow."]}, "run_times": {"relaxation_and_ground_state": ["The learned potential PET-MAD, first guess at the structure, which DFT may not use (38 atoms): 37 s on 4 vCPUs (AMD EPYC).", "r²SCAN+rVV10 single point, 2 runs (38 atoms, 3×3×3 k-mesh, spin-polarised): 11 to 13 s each on 16 vCPUs (AMD EPYC).", "r²SCAN+rVV10 relaxation, 5 runs (38 atoms): from 10 s (48 k-points, 2 steps) to 36 s (48 k-points, 14 steps) on 16 vCPUs (AMD EPYC), summing to 91 s.", "r²SCAN+rVV10 single point with band energies, 2 runs (38 atoms, 64 k-points): 10 s (bands at 30 k-points) and 18 s (bands at 204 k-points) on 16 vCPUs (AMD EPYC).", "Together these used 41 vCPU-minutes."]}}